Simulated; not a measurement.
{"formula": "Zr2MnPd", "space_group": "P4/mmm", "property": "electric field gradients and quadrupole couplings", "method": {"name": "r²SCAN", "program": "our DFT code", "known_error": "In our tests on 74 crystals, none a known magnet or with a U, 83 quadrupole couplings lay typically 10% from the measured ones, but small ones can be far off, and in four salts with nearly degenerate d orbitals Fe's Mössbauer splittings were mostly 1.6 to 3 times too large."}, "notes": ["The gradients are for atoms at rest. Vzz is the tensor's principal value of largest size. A coupling is the size of eQVzz/h, for the isotope's tabulated quadrupole moment Q (Stone, IAEA, INDC(NDS)-0833, 2021).", "The gradient at Pd is what is left of large parts that cancel. In our repeats of gradients over 0.3 × 10²¹ V/m² that passed our other checks, our DFT code's and VASP's sizes differed by over a quarter at 3 of 36 sites of Pd and 12 of 55 of Pt.", "The gradients are those of the magnetic state, whose order, uneven filling of the orbitals or slight distortion can give a site a gradient or an asymmetry that the structure's symmetry forbids. Where it makes a site's atoms differ, the largest is given. An NQR line leaves out the hyperfine field of that order, which would split it.", "The remaining notes are on the crystal's structure and ground state.", "r²SCAN can give a metal moments that are too large, or that the real one lacks, and can choose the wrong order."], "caution": "Some of these results are doubtful; see the notes after them.", "values": {"sites": {"Zr": {"Vzz_1e21_V_per_m2": -1.89, "asymmetry": 0.0, "isotope": "91Zr", "quadrupole_coupling_size_MHz": 8.04, "highest_NQR_line_MHz": 2.41}, "Mn": {"Vzz_1e21_V_per_m2": -0.73, "asymmetry": 0.0, "Vzz_axis": "along c", "isotope": "55Mn", "quadrupole_coupling_size_MHz": 5.85, "highest_NQR_line_MHz": 1.76}, "Pd": {"Vzz_1e21_V_per_m2": -3.49, "asymmetry": 0.0, "isotope": "105Pd", "quadrupole_coupling_size_MHz": 55.7, "highest_NQR_line_MHz": 16.7}}}, "structure": {"cell": {"a": 3.159, "c": 7.464}, "sites": [["Zr", "2g", 0, 0, 0.2512], ["Mn", "1c", 0.5, 0.5, 0], ["Pd", "1d", 0.5, 0.5, 0.5]], "relaxed_in": "r²SCAN", "starting_structure": "a calculated one from the Alexandria database"}, "ground_state": {"method": "r²SCAN", "program": "our DFT code", "energy_above_hull_meV_per_atom": 64, "magnetic_order": "ferrimagnetic"}, "notes_on_the_results": {"notes": ["By Löwdin's projections, Mn's d orbitals hold 5.60 electrons, and dxy + dx²−y² − (dxz + dyz)/2 − dz² is −0.06, with z along the axis of Vzz. These counts move charge from anions to cations, so they compare only between sites with like neighbours, and to about 0.03 electron. A positive imbalance makes Vzz more positive, but uneven p orbitals, which aren't counted, often outweigh it.", "At Zr and Pd, a coarser mesh of k-points may change the gradient by up to a quarter, or by 0.04 × 10²¹ V/m² where it is small."]}, "run_times": {"this_property": ["Our DFT code, r²SCAN single point with electric field gradients, 2 runs (4 atoms, spin-polarised): 43 s (5,184 k-points) and 77 s (13,520 k-points) on 16 vCPUs (AMD EPYC).", "Our DFT code, r²SCAN single point (4 atoms, 3,600 k-points, spin-polarised): 94 s on 4 vCPUs (AMD EPYC).", "Together these used 38 vCPU-minutes."]}}